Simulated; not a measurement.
{"formula": "Li2MgBr4", "space_group": "Cmmm", "property": "band gap under pressure", "method": {"name": "r²SCAN, from cells of slightly less and more volume with the shape and atoms relaxed, at 0 K", "program": "dft", "known_error": "In our tests of r²SCAN on nine mostly stiff crystals without moments, the gap's dE/d ln V was on average 1.0 eV from the measured one and its dE/dP 7 meV per GPa, though a soft crystal's error per GPa can be many times that."}, "notes": ["The remaining notes are on the crystal's structure and ground state.", "The gap of a halide in r²SCAN is typically 25 to 35% too narrow, by our tests."], "caution": "The crystal's structure or ground state is in some doubt; see the notes after the results.", "values": {"gap_slope_with_pressure_meV_per_GPa": 73.5, "gap_slope_with_log_volume_eV": -1.62, "least_direct_gap_slope_with_log_volume_eV": -1.62, "hydrostatic_bulk_modulus_GPa": 22.0}, "structure": {"cell": {"a": 7.791, "b": 11.025, "c": 3.864}, "sites": [["Li", "4e", 0.25, 0.25, 0], ["Mg", "2c", 0.5, 0, 0.5], ["Br", "4g", 0.2615, 0, 0], ["Br", "4j", 0, 0.2579, 0.5]], "relaxed_in": "r²SCAN", "starting_structure": "a calculated one from the Materials Project"}, "ground_state": {"method": "r²SCAN", "program": "dft", "energy_above_hull_meV_per_atom": 2, "band_gap_eV": 5.41, "magnetic_order": "none"}, "notes_on_the_results": {"notes": ["With 2% less and more volume (steps of 0.02 in ln V), and the shape and atoms relaxed, the pressure changes by +0.46 and −0.42 GPa, which is a bulk modulus of 22.0 GPa. Each 1% of volume changes a by 0.42%, b by 0.34% and c by 0.24%.", "The r²SCAN gap changes by +31 meV when squeezed and by −33 meV when stretched, so dE/d ln V is −1.62 eV and dE/dP is 73.5 meV per GPa.", "The gap stays direct, so the least direct gap has nearly the same slope.", "The remaining notes are on the crystal's structure and ground state.", "Learned potentials relaxed some other structures of this formula and put them higher, and DFT didn't calculate them, so one may still be lower."]}, "run_times": {"this_property": ["r²SCAN relaxation in a fixed cell, 6 runs (7 atoms, 240 k-points): from 7 s to 8 s (both of those: 3 steps) on 16 vCPUs (AMD EPYC), summing to 44 s.", "r²SCAN single point with band energies, 3 runs (7 atoms, 54 k-points, bands at 48 k-points): 7 to 9 s each on 4 vCPUs (AMD EPYC), summing to 24 s.", "Together these used 13 vCPU-minutes."]}}